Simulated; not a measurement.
{"formula": "TiCoPt6", "space_group": "P4/mmm", "property": "orbital make-up of the electronic states", "method": {"name": "r²SCAN, with Löwdin's projections of the states", "program": "our DFT code", "known_error": "In our tests on 61 crystals, our DFT code and VASP agreed within 0.05 eV on a centre and 1 point on a share nine times in ten, but another choice of orbitals often changes a share by 10 to 60% of itself, and typically moves a centre by 0.1 eV, or by 0.3 for an early metal's d and 0.7 for a metal's p."}, "notes": ["Our DFT code projects the states on free atoms' orbitals, made orthogonal by Löwdin's method, and our own script averages over energy, so counts and shares are approximate.", "A shell's centre is the mean energy of the middle 80% of its filled states, over all its element's atoms, and its marks are the means around their 10% and 90% points. Its count includes its share of the bonds, so a formally empty shell has one too.", "Energies are from the Fermi level, and states are counted down to −12 eV, or −17 for Ti 3d. A shell may have gaps between its marks, so its centre is a mean and needn't be a level. Weight in a distant band can pull a mark far out, and the centre too.", "Densities of states are of both spins, and are converged to about 5%, except beside narrow peaks and in dips. Those at the Fermi level are averaged over about 0.1 eV, so beside a steep edge they take in its tail.", "The rest of the states lies in shells that aren't named, such as most elements' outer s, or in no orbital, as between the atoms. Most metals' empty p shells aren't projected on, so their neighbours' counts and shares take in part of that weight.", "These states are calculated without spin–orbit coupling, which would split Pt 5d.", "The remaining notes are on the crystal's structure and ground state.", "r²SCAN can give a metal moments that are too large, or that the real one lacks, and can choose the wrong order."], "structure": {"cell": {"a": 5.519, "c": 3.883}, "sites": [["Ti", "1a", 0, 0, 0], ["Co", "1c", 0.5, 0.5, 0], ["Pt", "2f", 0, 0.5, 0], ["Pt", "4k", 0.2488, 0.2488, 0.5]], "relaxed_in": "r²SCAN", "starting_structure": "a calculated one from the Alexandria database"}, "values": {"filled_shells": {"Ti 3d": {"electrons_per_atom": 2.8, "centre_eV": -3.0, "lower_mark_eV": -6.1, "upper_mark_eV": -0.6}, "Co 3d": {"electrons_per_atom": 7.5, "centre_eV": -2.83, "lower_mark_eV": -5.2, "upper_mark_eV": -0.7}, "Pt 5d": {"electrons_per_atom": 8.9, "centre_eV": -3.7, "lower_mark_eV": -6.1, "upper_mark_eV": -1.2}}, "states_at_the_fermi_level_per_eV_per_atom": 0.72, "mean_states_per_eV_per_atom_in_ranges_from_the_fermi_level": {"−1.5 to 0 eV": 0.92, "−0.3 to 0 eV": 0.85, "0 to 0.3 eV": 0.56, "0 to 1.5 eV": 0.75}, "shares_at_the_fermi_level_percent": {"Pt 5d": 76, "Co 3d": 8, "Ti 3d": 7, "the rest": 9}, "states_at_the_fermi_level_per_eV_per_atom_of_its_element": {"Ti 3d": 0.39, "Co 3d": 0.48, "Pt 5d": 0.73}}, "ground_state": {"method": "r²SCAN", "program": "our DFT code", "energy_above_hull_meV_per_atom": 0, "magnetic_order": "ferromagnetic"}, "notes_on_the_results": {"notes": ["Within 1.5 eV of the Fermi level the density of states, per eV and atom and averaged over about 0.1 eV, is highest (1.51) at the upper end of that range. Within 1.5 eV of the Fermi level it is lowest (0.30) at +0.50 eV."]}, "run_times": {"this_property": ["Our DFT code, r²SCAN single point with density of states (8 atoms, 441 k-points, 2,448-point k-mesh for the density of states, spin-polarised): 31 s on 16 vCPUs (AMD EPYC)."]}}